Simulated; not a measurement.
{"formula": "NaTiVS4", "space_group": "Cm", "property": "effective masses", "method": {"name": "r²SCAN without spin–orbit coupling or phonons, as the bare bands' conductivity masses, averaged over each edge's carriers at 300 K", "program": "The DFT code and BoltzTraP2 26.3.1", "known_error": "We have no test on magnets, whose masses depend strongly on the functional."}, "notes": ["A carrier's mass is the harmonic mean over directions.", "The distance to the next band is the least at one k-point, among the states within 0.1 eV of the edge.", "The moments are held in their order, which a real crystal may have lost at 300 K. Another order, even of nearly the same energy, can halve or double a heavy mass.", "The remaining notes are on the crystal's structure and ground state.", "r²SCAN can choose the wrong magnetic order, or give one to a crystal that really has none."], "caution": "Some of these results are doubtful; see the notes after them.", "values": {"electron_mass_mₑ": 1.0, "electron_masses_by_direction_mₑ": {"at 2° from c": 0.51, "along b": 1.2, "at 2° from the normal to the bc plane": 5.7}, "electron_density_of_states_mass_mₑ": 1.2, "effective_density_of_conduction_states_at_300_K_per_cm3": 3.4e+19, "distance_to_the_next_conduction_band_of_its_spin_eV": 0.11, "hole_mass_mₑ": 1.3, "hole_masses_by_direction_mₑ": {"along b": 0.56, "at 11° from c": 2.9, "at 11° from the normal to the bc plane": 5.1}, "hole_density_of_states_mass_mₑ": 4.8, "effective_density_of_valence_states_at_300_K_per_cm3": 2.6e+20, "distance_to_the_next_valence_band_of_its_spin_eV": 0.03}, "structure": {"cell": {"a": 13.978, "b": 3.451, "c": 5.938, "beta": 97.57}, "sites": [["Na", "2a", 0, 0, 0], ["Ti", "2a", 0.2491, 0, 0.4098], ["V", "2a", 0.7486, 0, 0.8874], ["S", "2a", 0.1455, 0, 0.6972], ["S", "2a", 0.3476, 0, 0.0881], ["S", "2a", 0.6497, 0, 0.1989], ["S", "2a", 0.8522, 0, 0.5882]], "relaxed_in": "r²SCAN", "starting_structure": "a calculated one from the Materials Project"}, "ground_state": {"method": "r²SCAN", "program": "dft", "energy_above_hull_meV_per_atom": 0, "magnetic_order": "antiferromagnetic"}, "notes_on_the_results": {"notes": ["The gap of these bands, 0.23 eV, is well under HSE06's, 1.05, but HSE06 can overstate the gaps of such compounds, so either may be the nearer.", "The real crystal may be a metal, without these band edges.", "The magnetic cell is twice as large as the crystal's primitive cell. That folds the bands, so the next band can be the same one, brought from another wavevector.", "The remaining notes are on the crystal's structure and ground state.", "Calculated moments can open a gap as narrow as this crystal's in one that is really a metal, as r²SCAN's do in TaSe₂, though a real gap may also be wider."]}, "run_times": {"this_property": ["r²SCAN single point with band energies, 6 runs (14 atoms, 392 k-points, spin-polarised): from 31 s (bands at 91 k-points) to 2.0 min (bands at 320 k-points) on 16 vCPUs, summing to 6.2 min.", "BoltzTraP2, band interpolation and Boltzmann transport (14 atoms, 14 bands, 673 irreducible k-points): 41 s on 4 vCPUs (AMD EPYC).", "Together these used 1.7 vCPU-hours."]}}